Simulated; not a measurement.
{"formula": "LaGaSn", "space_group": "P3m1", "property": "relaxed structure and formation energy", "method": {"name": "r²SCAN", "program": "dft", "known_error": "On alloys and other crystals with few anions or none in our tests, it missed measured formation enthalpies by 0.05 eV per atom and volumes by 1.5% on average. Its competing phases and elements may have used one too. Put on one zero, their energies agreed within 0.13 meV per atom in nine of ten, but about one magnetic run in fifty ended in another state."}, "notes": ["A learned potential took the relaxation's first steps, and DFT finished it. No distortion of lower symmetry was looked for, except any that an order of spins or orbitals brings, so the crystal may be unstable against one.", "The values with spin–orbit coupling rest on a further run, with no atom moved. All the others leave it out.", "The hull is built from a list of measured and predicted phases of these elements, in the same method. Most of those were relaxed by a learned potential and then loosely by DFT, which in a few left the potential's cell as it was.", "The states at the Fermi level are averaged over about 0.1 eV.", "The formation energy is relative to double hcp La, α-Ga and grey Sn.", "r²SCAN puts grey tin, the reference for Sn, about 0.1 eV per atom too far below white tin, the metal (against the real difference in Mehl et al., arXiv:2010.07168). So a metal's formation energy can be about 0.1 eV too high for each Sn atom, as our fit to measured intermetallics also finds, with a wide scatter. That changes its energy above the hull only where elemental Sn is a competing phase."], "structure": {"cell": {"a": 4.462, "c": 4.718}, "sites": [["La", "1a", 0, 0, 0], ["Ga", "1b", "1/3", "2/3", 0.362], ["Sn", "1c", "2/3", "1/3", 0.551]], "relaxed_in": "r²SCAN", "before_relaxation": {"source": "a calculated one from the Alexandria database", "space_group": "P3m1", "cell": {"a": 4.513, "c": 4.634}, "sites": [["La", "1a", 0, 0, 0], ["Ga", "1b", "1/3", "2/3", 0.3598], ["Sn", "1c", "2/3", "1/3", 0.5524]]}}, "values": {"formation_energy_eV_per_atom": -0.812, "energy_above_hull_meV_per_atom": 0, "cohesive_energy_eV_per_atom": 4.16, "band_gap_eV": 0.0, "states_at_fermi_level_per_eV_per_atom": 0.04, "unenhanced_sommerfeld_coefficient_mJ_per_K2_per_mol_of_atoms": 0.09, "density_g_per_cm3": 6.68, "volume_Å3_per_atom": 27.12, "magnetic_order": "none", "formation_energy_with_spin_orbit_eV_per_atom": -0.813, "band_gap_with_spin_orbit_eV": 0.0, "states_at_fermi_level_with_spin_orbit_per_eV_per_atom": 0.03, "dimensions_of_bonding": 3, "is_polar": true, "nearest_neighbours_Å": {"Ga–Sn": 2.73, "La–Ga": 3.09}, "neighbours": {"La": "3 Ga at 3.09 Å and 6 Sn (3 at 3.34 and 3 at 3.66 Å)", "Ga": "3 Sn at 2.73 Å and 3 La at 3.09 Å", "Sn": "3 Ga at 2.73 Å and 6 La (3 at 3.34 and 3 at 3.66 Å)"}, "lowest_mixture_of_other_formulas": [{"formula": "La3Ga4Sn2", "space_group": "C2/m", "share_of_atoms": 0.667, "formation_energy_eV_per_atom": -0.808, "structure_is_from": "Alexandria"}, {"formula": "La4Ga2Sn5", "space_group": "P2/m", "share_of_atoms": 0.204, "formation_energy_eV_per_atom": -0.812, "structure_is_from": "Alexandria"}, {"formula": "La2Sn5", "space_group": "Cmmm", "share_of_atoms": 0.13, "formation_energy_eV_per_atom": -0.641, "structure_is_from": "the Materials Project"}], "energy_above_that_mixture_meV_per_atom": -24}, "notes_on_the_results": {"notes": ["Learned potentials relaxed some other structures of this formula and put them higher, and DFT didn't calculate them. The nearest is in space group I4_1md, and is estimated to lie about 65 meV per atom higher.", "The relaxed crystal is itself among the listed phases, one from Alexandria.", "No lower state came from starting with parallel spins.", "It has no gap, as the valence and conduction bands overlap, by at least 0.31 eV.", "With spin–orbit coupling it has no gap, as the valence and conduction bands overlap by at least 0.23 eV. Without it there is none, as they overlap by at least 0.31 eV. The two overlaps come from different k-points, so a change in them needn't all be the coupling's."]}, "run_times": {"relaxation_and_ground_state": ["The learned potential PET-MAD, first guess at the structure, which DFT may not use (3 atoms): 10 s on 4 vCPUs (Intel Xeon).", "r²SCAN single point, 4 runs (3 atoms): from 9 s (486 k-points, light settings) to 18 s (486 k-points, spin-polarised, light settings) on 4 vCPUs (AMD EPYC), summing to 51 s.", "r²SCAN relaxation (3 atoms, 486 k-points, 5 steps): 22 s on 4 vCPUs (AMD EPYC).", "r²SCAN relaxation (3 atoms, 3,150 k-points, 5 steps): 20 s on 16 vCPUs (AMD EPYC).", "r²SCAN single point with band energies, 3 runs (3 atoms, 675 k-points): from 8 s (bands at 18 k-points) to 19 s (bands at 346 k-points) on 4 vCPUs (AMD EPYC), summing to 38 s.", "r²SCAN single point with band energies (3 atoms, 675 k-points, bands at 1,047 k-points): 14 s on 16 vCPUs (AMD EPYC).", "r²SCAN single point with density of states (3 atoms, 2,028 k-points): 17 s on 4 vCPUs (AMD EPYC).", "r²SCAN+SOC single point with density of states (3 atoms, 2,028 k-points): 24 s on 16 vCPUs (AMD EPYC).", "r²SCAN+SOC single point with band energies (3 atoms, 2,028 k-points, bands at 11 k-points): 18 s on 16 vCPUs (AMD EPYC).", "Together these used 29 vCPU-minutes."]}}